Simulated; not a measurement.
{"formula": "BaPt4As6", "space_group": "C2/c", "property": "spin–orbit splittings at the band edges", "method": {"name": "r²SCAN with spin–orbit coupling", "program": "dft", "known_error": "In our tests on 11 semiconductors with no atom heavier than tellurium, r²SCAN's split-off energies were typically 5% under the measured ones (in Carrier and Wei, arXiv:cond-mat/0403409), while its gaps are usually too narrow, and its spin splittings have had only one test against measurement (Sakano et al., arXiv:1205.3005)."}, "notes": ["The bands, and so the gap, were made self-consistent with spin–orbit coupling, with no atom moved.", "The crystal has an inversion, which with time reversal keeps every level twofold, so no band's spins are split.", "Coordinates of k are in the reciprocal axes of the conventional cell."], "caution": "The crystal's structure or ground state is in some doubt; see the notes after the results.", "values": {"r²SCAN_gap_without_the_coupling_eV": 0.39, "r²SCAN_gap_with_the_coupling_eV": 0.44, "valence_top_at": "near k = (0.71, 0, −0.02)", "conduction_bottom_at": "near k = (0.52, 0, 0.03)", "valence_spin_splitting_meV": 0, "valence_spin_splitting_coefficient_α_eV_Å": 0, "conduction_spin_splitting_meV": 0, "conduction_spin_splitting_coefficient_α_eV_Å": 0}, "structure": {"cell": {"a": 8.756, "b": 8.383, "c": 12.067, "beta": 90.7}, "sites": [["Ba", "4e", 0, 0.1029, 0.25], ["Pt", "4a", 0, 0, 0], ["Pt", "4b", 0, 0.5, 0], ["Pt", "8f", 0.2144, 0.2071, 0.7503], ["As", "8f", 0.1143, 0.4787, 0.6916], ["As", "8f", 0.1319, 0.2461, 0.9458], ["As", "8f", 0.2496, 0.3722, 0.4447]], "relaxed_in": "r²SCAN", "starting_structure": "a calculated one from the Materials Project"}, "ground_state": {"method": "r²SCAN", "program": "dft", "energy_above_hull_meV_per_atom": 0, "magnetic_order": "none"}, "notes_on_the_results": {"notes": ["Without the coupling, neither edge is a threefold level that lies clear of the other bands, so no split-off energy is given.", "The remaining notes are on the crystal's structure and ground state.", "In r²SCAN, a gap as narrow as this crystal's is often half the real one, or less."]}, "run_times": {"this_property": ["r²SCAN+SOC single point with band energies (22 atoms, 48 k-points, with a search for the band edges over many further k-points): 69 s on 16 vCPUs (AMD EPYC)."]}}